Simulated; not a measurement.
{"material": "amorphous Si₈₈H₁₂ at 2.258 g/cm³", "family": "covalent amorphous films", "design": {"base": "Si", "second": "H", "second_percent": 12, "third": null, "third_percent": 0, "fourth": null, "fourth_percent": 0, "packing": 99}, "nominal_atomic_percent": {"H": 12.0, "Si": 88.0}, "method": "One cell of this glass, which learned potentials quenched from the melt and DFT then relaxed. One cell's values scatter about the glass's. Springs hindered gas molecules from forming while it was hot, and where there is Si they also hinder any O from bonding to C or H. The density is an input. So fast a quench leaves far more dangling bonds than a real film has, and the composition may really crystallise or unmix. VASP then calculated the cells in r²SCAN+rVV10 at one k-point, without spin. A cell counts as relaxed if no force is over 0.15 eV/Å. A learned potential proposes how the ions follow a strain or a field, and directions in which it slides are pinned. That can leave one cell's modulus a fifth too high. The moduli are Voigt's averages, an upper bound. Neighbours are counted within 0.4 Å of the sum of their covalent radii but not across four-membered rings, and their means are over the atoms other than hydrogen. The mean bond length averages each kind of bond's median, and leaves out bonds to hydrogen. The formation energy is from the elements' crystals and molecules, whose runs had their own cutoff and k-meshes, with no correction. The electrons' responses are plain r²SCAN's. The spectrum is of independent electrons on a finer mesh, with the empty bands raised by HSE06's shift. The index is at 633 nm, from ε∞ in a finite field, with that spectrum's dispersion. A defect's absorption can pull a cell's index below √ε∞.", "check_against_measurements": {"summary": "Against measurements on deposited films, at their measured densities, this method's mean error, and its root-mean-square error in a change, were: Young's modulus 15% high and 31% (9 cases, and 4 with no value); index 31% high and 76% (10 cases, and 7 with no value); dielectric constant κ 4% low and 23% (13 cases, and 1 with no value). Over amorphous materials of all sorts, they were 1% high and 2% for 50 bond lengths, and 1% high and 13% for 53 coordination numbers. The index did no better than predicting no change. No formation energy or thermal conductivity was compared.", "properties": {"Young's modulus": {"bar": "missed, with an error in a change of 31%, against a bar of 22% and 143% for predicting no change", "least_change_taken_as_resolved": "37%"}, "dielectric constant κ": {"bar": "missed, with an error in a change of 23%, against a bar of 15% and 40% for predicting no change", "least_change_taken_as_resolved": "27%"}, "mean bond length": {"bar": "missed, with an error in a change of 2.7% among films, against a bar of 2% and 22% for predicting no change", "least_change_taken_as_resolved": "4%"}, "mean coordination number": {"bar": "missed, with an error in a change of 13% (15% among films), against a bar of 10% and 69% for predicting no change", "least_change_taken_as_resolved": "17%"}}, "failed": {"refractive index": "an error in a change of 76%, against a bar of 3.5% and 18% for predicting no change"}}, "atoms_in_the_cell": {"H": 14, "Si": 98}, "density_g_per_cm3": 2.258, "youngs_modulus_gpa": 109.068, "mean_coordination": 4.02, "mean_bond_length_angstrom": 2.339, "formation_energy_ev_per_atom": 0.224, "pressure_gpa": 2.356, "bulk_modulus_gpa": 73.245, "shear_modulus_gpa": 43.564, "failures": [], "structure_from_the_learned_potential": {"cubic_cell_side_angstrom": 12.671, "positions_angstrom": {"H": [[7.598, 5.233, 1.164], [8.301, 3.602, 4.957], [3.514, 0.47, 4.782], [5.93, 6.338, 3.766], [4.763, 5.891, 6.074], [5.95, 1.111, 5.875], [4.231, 5.499, 2.091], [7.967, 4.446, 11.917], [6.562, 3.787, 2.305], [5.831, 2.458, 11.869], [1.96, 10.89, 1.185], [7.684, 5.994, 5.383], [3.987, 1.794, 6.239], [7.093, 3.976, 7.402]], "Si": [[4.93, 4.107, 9.647], [0.236, 7.818, 8.642], [5.869, 0.309, 9.014], [0.452, 7.423, 6.351], [2.338, 10.952, 9.488], [1.128, 0.941, 7.175], [11.879, 10.998, 6.376], [6.057, 2.386, 2.397], [8.003, 0.567, 10.111], [10.254, 3.003, 0.829], [2.343, 8.12, 11.807], [6.101, 12.549, 6.7], [6.394, 7.75, 3.614], [2.524, 5.853, 11.769], [4.847, 11.019, 9.725], [2.489, 8.104, 5.548], [7.824, 1.092, 3.215], [6.621, 9.487, 9.249], [9.538, 6.44, 7.998], [10.034, 12.201, 7.084], [12.573, 1.535, 5.314], [4.416, 7.281, 6.49], [7.768, 6.204, 9.442], [10.2, 9.913, 10.258], [12.537, 1.743, 8.943], [5.831, 7.406, 9.848], [9.894, 12.061, 9.443], [12.057, 6.251, 0.795], [4.22, 1.961, 9.317], [3.01, 2.166, 7.296], [12.245, 12.156, 4.363], [9.16, 2.467, 4.5], [0.39, 1.072, 1.563], [12.331, 5.846, 9.711], [3.838, 7.293, 8.692], [11.182, 12.537, 2.283], [10.434, 1.676, 6.249], [9.126, 6.174, 5.708], [0.425, 2.726, 3.361], [5.187, 11.13, 3.406], [10.588, 2.796, 8.245], [1.59, 4.728, 10.044], [11.773, 9.984, 12.036], [2.744, 7.879, 3.295], [9.274, 1.003, 1.402], [8.465, 10.12, 1.981], [2.184, 8.68, 9.573], [10.827, 5.884, 11.496], [7.623, 9.427, 7.085], [10.706, 6.935, 2.642], [10.731, 10.436, 1.5], [2.83, 5.679, 2.586], [0.739, 11.551, 11.244], [9.562, 8.371, 6.415], [3.162, 5.112, 8.377], [1.306, 11.35, 7.411], [2.205, 4.198, 6.372], [10.931, 5.406, 4.374], [4.817, 10.82, 5.681], [5.933, 1.427, 0.278], [1.626, 11.248, 3.673], [4.307, 8.725, 0.222], [10.701, 8.475, 8.53], [11.272, 4.931, 7.935], [0.423, 8.348, 0.339], [3.461, 0.089, 3.333], [3.739, 2.347, 2.66], [12.637, 5.178, 6.068], [12.045, 2.017, 12.363], [9.359, 4.012, 11.647], [2.538, 10.422, 5.705], [10.816, 3.45, 3.103], [8.817, 2.714, 9.752], [8.41, 7.824, 2.421], [7.304, 10.665, 0.026], [5.055, 10.724, 12.027], [4.591, 4.83, 11.905], [3.203, 3.238, 0.463], [11.727, 0.37, 10.596], [5.622, 6.94, 12.177], [1.442, 4.915, 0.89], [7.622, 6.616, 0.624], [7.13, 4.078, 8.895], [4.031, 0.055, 12.644], [8.053, 11.464, 6.072], [11.558, 8.943, 5.447], [2.992, 1.676, 11.284], [5.957, 8.757, 5.699], [7.535, 11.489, 3.7], [1.096, 9.222, 2.454], [8.811, 7.056, 11.374], [11.6, 8.979, 3.138], [0.948, 2.645, 10.747], [2.461, 3.863, 4.002], [8.162, 9.314, 11.025], [4.68, 8.965, 2.532], [7.851, 0.206, 12.396], [1.857, 12.235, 0.538]]}}, "structure_relaxed_by_dft": {"cubic_cell_side_angstrom": 12.671, "positions_angstrom": {"H": [[7.673, 5.227, 1.212], [8.281, 3.604, 4.935], [3.486, 0.478, 4.799], [5.941, 6.326, 3.767], [4.744, 5.885, 6.064], [5.967, 1.139, 5.863], [4.235, 5.497, 2.092], [7.905, 4.402, 11.929], [6.583, 3.803, 2.318], [5.894, 2.414, 11.836], [1.967, 10.863, 1.161], [7.669, 5.947, 5.412], [4.026, 1.872, 6.224], [7.086, 3.955, 7.383]], "Si": [[4.914, 4.099, 9.636], [0.197, 7.832, 8.63], [5.87, 0.312, 9.008], [0.402, 7.439, 6.327], [2.353, 10.959, 9.494], [1.146, 0.956, 7.148], [11.869, 10.978, 6.428], [6.06, 2.406, 2.395], [7.987, 0.541, 10.13], [10.256, 3.012, 0.821], [2.347, 8.111, 11.777], [6.1, 12.566, 6.682], [6.415, 7.739, 3.628], [2.545, 5.852, 11.768], [4.875, 11.02, 9.742], [2.465, 8.103, 5.562], [7.822, 1.09, 3.214], [6.635, 9.489, 9.238], [9.506, 6.443, 8.057], [10.033, 12.215, 7.096], [12.562, 1.552, 5.306], [4.411, 7.28, 6.492], [7.747, 6.148, 9.475], [10.202, 9.898, 10.216], [12.537, 1.726, 8.929], [5.834, 7.4, 9.847], [9.881, 12.059, 9.459], [12.036, 6.231, 0.788], [4.209, 1.949, 9.305], [3.027, 2.186, 7.283], [12.259, 12.138, 4.397], [9.158, 2.477, 4.489], [0.405, 1.087, 1.554], [12.341, 5.859, 9.721], [3.834, 7.309, 8.706], [11.212, 12.532, 2.3], [10.432, 1.695, 6.251], [9.092, 6.198, 5.763], [0.421, 2.716, 3.358], [5.198, 11.151, 3.378], [10.575, 2.787, 8.264], [1.596, 4.728, 10.052], [11.792, 9.947, 11.991], [2.754, 7.892, 3.307], [9.303, 1.001, 1.426], [8.483, 10.11, 1.989], [2.157, 8.69, 9.548], [10.803, 5.89, 11.484], [7.64, 9.425, 7.082], [10.723, 6.931, 2.671], [10.754, 10.454, 1.45], [2.834, 5.692, 2.601], [0.749, 11.563, 11.257], [9.563, 8.403, 6.323], [3.155, 5.137, 8.382], [1.31, 11.367, 7.417], [2.173, 4.224, 6.393], [10.888, 5.4, 4.422], [4.822, 10.827, 5.659], [5.979, 1.42, 0.283], [1.63, 11.228, 3.678], [4.294, 8.712, 0.229], [10.662, 8.512, 8.436], [11.228, 4.929, 7.996], [0.433, 8.317, 0.315], [3.457, 0.1, 3.337], [3.724, 2.357, 2.648], [12.594, 5.177, 6.113], [12.05, 2.019, 12.345], [9.315, 4.005, 11.65], [2.537, 10.428, 5.712], [10.824, 3.468, 3.098], [8.802, 2.688, 9.764], [8.435, 7.818, 2.44], [7.302, 10.646, 0.046], [5.053, 10.714, 12.051], [4.611, 4.803, 11.907], [3.19, 3.248, 0.447], [11.712, 0.368, 10.604], [5.628, 6.928, 12.189], [1.444, 4.953, 0.89], [7.632, 6.609, 0.652], [7.108, 4.04, 8.88], [4.051, 0.066, 12.642], [8.056, 11.469, 6.082], [11.525, 9.002, 5.376], [3.016, 1.675, 11.278], [5.957, 8.76, 5.701], [7.557, 11.484, 3.71], [1.128, 9.234, 2.42], [8.777, 7.047, 11.386], [11.638, 8.995, 3.085], [0.963, 2.632, 10.725], [2.452, 3.875, 4.014], [8.167, 9.317, 11.027], [4.702, 8.962, 2.538], [7.89, 0.179, 12.418], [1.872, 12.227, 0.555]]}}, "run_times": ["melt and quenches on learned NEPs in LAMMPS, and an anneal on PET-MAD-S 1.6, 6 runs (105 to 112 atoms): 2,363 to 4,936 s each on 4 vCPUs (AMD EPYC, Intel Xeon).", "r²SCAN+rVV10 relaxation in VASP, 6 runs (105 to 112 atoms): 271 to 1,132 s each on 16 vCPUs (AMD EPYC, Intel Xeon).", "r²SCAN response to a field in VASP, with no result, 2 runs: 49 to 50 s each on 16 vCPUs (AMD EPYC).", "r²SCAN+rVV10 elastic constants in VASP, 6 runs (105 to 112 atoms): 395 to 740 s each on 16 vCPUs (AMD EPYC, Intel Xeon).", "HSE06 levels in VASP, 4 runs (106 to 112 atoms): 51 to 103 s each on 16 vCPUs (AMD EPYC, Intel Xeon).", "r²SCAN optical spectrum in VASP, 4 runs (106 to 112 atoms): 231 to 448 s each on 16 vCPUs (AMD EPYC, Intel Xeon).", "r²SCAN response to a field in VASP, 2 runs (106 to 112 atoms): 541 to 1,852 s each on 16 vCPUs (AMD EPYC, Intel Xeon).", "r²SCAN+rVV10 force constants in VASP, 2 runs (106 to 112 atoms): 347 to 587 s each on 16 vCPUs (AMD EPYC)."]}